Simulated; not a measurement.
{"formula": "CoCuGa2", "space_group": "P4/mmm", "property": "magnetocrystalline anisotropy and orbital moments", "method": {"name": "r²SCAN with spin–orbit coupling, in the projected form, by second variation, summed by tetrahedra", "program": "dft", "known_error": "On 20 ferromagnetic metals in our tests, given their measured structures and orders, it had the measured easy direction for 16 and the anisotropy constant within a factor of two for 10, but another order can reverse its sign. r²SCAN has no unique form for spins that can tilt. On 60 random magnets with small cells, in the DFT code but with smearing, older PAW data and coarser k-meshes, the spin–orbit part in its multicollinear form, which we trust less, differed from the projected form's by a median of 21%, and had the other sign for 6. In the projected form, second variation came within 10% of self-consistent runs for 56 of the 58 of those that had both."}, "notes": ["The anisotropy is for 0 K, and includes the dipolar energy. We haven't tested the orbital moments against measurements.", "The remaining notes are on the crystal's structure and ground state.", "r²SCAN puts the magnetic metals Cr, Fe and Co too low in energy beside many of their compounds, so one that has been made can seem unstable, most of all where that element is among its competing phases.", "r²SCAN can give a metal moments that are too large, or that the real one lacks, and can choose the wrong order."], "structure": {"cell": {"a": 2.962, "c": 5.676}, "sites": [["Co", "1a", 0, 0, 0], ["Cu", "1b", 0, 0, 0.5], ["Ga", "2h", 0.5, 0.5, 0.2366]], "relaxed_in": "r²SCAN", "starting_structure": "a calculated one from the Alexandria database"}, "values": {"anisotropy_constant_MJ_per_m3": 0.022, "anisotropy_energy_meV_per_magnetic_atom": 0.0067, "easy_axis": "c", "direction_is_clear_of_the_k_point_error": true, "orbital_moments_μB": {"spins along c": {"Co": 0.035}, "spins along a": {"Co": 0.036}}}, "ground_state": {"method": "r²SCAN", "program": "dft", "energy_above_hull_meV_per_atom": 78, "magnetic_order": "antiferromagnetic"}, "notes_on_the_results": {"notes": ["In the calculated order, spins are parallel out to 4.19 Å, and opposed in all of the Co–Co pairs at 5.68 Å and in none at 5.92 Å. The real crystal's pattern can be another.", "Spin–orbit coupling is added to the collinear state by second variation. In r²SCAN the spin moments within atomic spheres are Co ±0.99 μB.", "The easy axis is c. Spins at right angles to it, along a, cost 0.0067 meV per magnetic atom more, so K = 0.0215 MJ/m³, to within about 0.0066 from the k-points and how they are summed.", "In meV per magnetic atom, the energy along a less that along c is made of +0.0142 from spin–orbit coupling in second variation with smearing, +0.0033 from removing the smearing and −0.0108 from the dipolar fields between the atoms (without a sample's shape). Half the change in each element's spin–orbit energy is Co +0.0092, Cu +0.0056, Ga −0.0012. That splits what two elements cause together equally between them, and would add up to the first part if second order were exact.", "Orbital moments are means over a site's atoms, projected on orthogonalised (Löwdin) atomic orbitals, in second variation, and positive where parallel to the atom's spin.", "The dipolar part is summed over the spin density of the run without spin–orbit coupling. It leaves out each atom's field on itself, taking an atom to be all the points that lie nearest to it. With touching spheres as the atoms, it would be −0.0105 meV per magnetic atom, in place of −0.0108.", "In its projected form, r²SCAN sees the spin density only along the direction that is being tested, so a tilt of the spins away from that direction has no exchange field.", "The finest k-mesh has 3,200 points. The directions' energies are summed on it by tetrahedra, which have no smearing but converge more slowly with the k-mesh. The density, the spin and orbital moments and the elements' shares have a Gaussian smearing of 0.1 eV. The PAW data and the cutoff, of 561 eV, are the defaults of the DFT code."]}, "run_times": {"this_property": ["r²SCAN single point (8 atoms, 400 k-points, spin-polarised): 35 s on 4 vCPUs (Intel Xeon).", "NumPy and SciPy, dipolar sum over the spin density: 7 s on 4 vCPUs (Intel Xeon).", "r²SCAN single point with force-theorem magnetic anisotropy, continued from the converged state (8 atoms, 400 k-points, 3,200-point k-mesh for the non-self-consistent bands, spin-polarised): 6.3 min on 4 vCPUs (Intel Xeon).", "Together these used 28 vCPU-minutes."]}}